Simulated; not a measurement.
{"material": "amorphous Zr₀.₇Ti₀.₃O₂ on Si", "family": "amorphous insulators on silicon, germanium and other cubic channels", "design": {"channel": "Si", "host": "Zr", "guest": "Ti", "share": 0.3, "nitrogen": 0}, "what": "one periodic stack of amorphous Zr₀.₇Ti₀.₃O₂ and Si(001), with two interfaces", "formula": "Ti11Zr26O90Si88", "method": "A stack is periodic, with two abrupt interfaces on Si(001), and has no native oxide, interlayer, hydrogen or fixed charge. The insulator has just enough extra anions to take the electrons of the faces' cut bonds. The insulator was melted and quenched between the faces by the learned potential PET-MAD, with every mass set to 25 u, under restraints that keep the channel whole, its back bonds free of anions, the anions apart and the film unpolarised. Then r²SCAN relaxed it for up to about eight steps at one k-point, with the channel's inner planes held, and lined up the two sides by the potentials at their atoms. The insulator's edges are medians over 6 cells of the glass alone, which PET-MAD quenched and r²SCAN relaxed. They are from PBE0 with 1/ε∞ of exact exchange, in one snapshot of PET-MAD's zero-point and 300 K vibrations. The channel's edges are HSE06's at r²SCAN's lattice, with the valence edge raised as spin–orbit coupling raises r²SCAN's. The code is our DFT code, but for the channel's lattice and spin–orbit shift and the glass's ε∞, which are VASP's.", "check_against_measurements": {"summary": "This method failed its check, against internal photoemission from one group on 12 channels and photoemission from seven groups on silicon. Between channels, a change in the insulator's conduction edge over the channel's valence edge was 0.68 eV off (root mean square), where 0.5 was allowed and predicting no change gives 0.70. A change of insulator was 0.69 eV off for electrons, against 0.64, and 0.87 for holes, against 0.92. Without silica, both were about twice as far off as predicting no change. Against internal photoemission, the conduction edges of insulators other than silica lay 0.5 eV too low on silicon, on average, and 0.5 eV too high on germanium. Barriers for holes were 0.7 eV too high on average, and Al₂O₃'s and HfO₂'s on silicon 0.9 to 2.3 eV too high. Nine of the alloy channels weren't compared, SiGe among them. The channel's gap, which the barrier for electrons subtracts, is unchecked, as are the density, the permittivity and the bonds.", "properties": {}}, "caveats": ["The potential feels no long-range field, and it sets where the ions near the interface end up, and so the interface's dipole. Melting eight pairs again in r²SCAN moved their mean barriers by up to 0.7 eV, and the standard errors leave that out.", "A stack has a gap if r²SCAN gives it over 0.3 eV at its one k-point. The others are averaged in, and the mean is unsound if they are the majority.", "By our own rule, a cell is partly crystallised if its cations' strongest Bragg peak is over half a perfect crystal's. Glassy ones have 0.15 to 0.4 of it, and some lie between.", "The hybrid's gaps of these glasses can miss those of real films by about 2 eV either way. Silica's is 9.9 eV against a measured 8.9 (Afanas'ev and Stesmans, 2000)."], "why_null": "On silicon, melts by this potential put the conduction edges of Al₂O₃, AlN and ZrO₂ 0.9 to 1.7 eV below those from internal photoemission, so such melts' barriers are left null where the cations are mostly Al or mostly Zr.", "against_photoemission": "This very pair wasn't compared. In the check's ZrO₂ on Si, the insulator's conduction edge over the channel's valence edge is 0.57 eV below the median of 3 series of measurements (whose values span 1.0 eV), and the barrier for holes is 0.30 eV above the median of 3 series of measurements (whose values span 0.6 eV). This design may miss by another amount.", "this_stack": {"electron_barrier_ev": null, "hole_barrier_ev": null, "r2scan_gap_at_one_k_point_ev": 0.18}, "mean_of_all_stacks": {"electron_barrier_ev": null, "hole_barrier_ev": null, "percent_with_a_gap": 70.0}, "partly_crystallised": false, "strongest_bragg_peak_of_the_cations": 0.396, "mean_atom_of_the_channel_faces": {"bonds_to_insulator_anions": 2.0, "bonds_to_insulator_cations": 0.0, "bonds_along_the_face": 0.0, "share_with_under_four_bonds": 0.0}, "largest_force_left_ev_angstrom": 0.073, "quench_ps": 14.1, "structure_from_learned_potential": {"lattice_angstrom": [[10.88, 0.0, 0.0], [0.0, 10.88, 0.0], [0.0, 0.0, 30.246]], "sites_fractional": [["Si", 0.0224, 0.0318, 0.4509], ["Si", 0.2272, 0.2405, 0.4522], ["Si", 0.016, 0.5194, 0.4507], ["Si", 0.2244, 0.7264, 0.4518], ["Si", 0.5223, 0.0156, 0.4482], ["Si", 0.7256, 0.2266, 0.446], ["Si", 0.5207, 0.5163, 0.458], ["Si", 0.7161, 0.7396, 0.45], ["Si", 0.1208, 0.3763, 0.4049], ["Si", 0.3705, 0.1267, 0.4082], ["Si", 0.1243, 0.8778, 0.408], ["Si", 0.3745, 0.6201, 0.4094], ["Si", 0.6182, 0.3766, 0.4065], ["Si", 0.8757, 0.1252, 0.4037], ["Si", 0.6192, 0.8745, 0.4007], ["Si", 0.8711, 0.6312, 0.4084], ["Si", 0.999, 0.2515, 0.3593], ["Si", 0.2507, 0.9994, 0.3615], ["Si", 0.9979, 0.7529, 0.3618], ["Si", 0.2515, 0.499, 0.3612], ["Si", 0.4953, 0.2502, 0.3612], ["Si", 0.7517, 0.9979, 0.359], ["Si", 0.4929, 0.7452, 0.3599], ["Si", 0.7498, 0.5008, 0.3619], ["Si", 0.125, 0.125, 0.3147], ["Si", 0.375, 0.375, 0.3147], ["Si", 0.125, 0.625, 0.3147], ["Si", 0.375, 0.875, 0.3147], ["Si", 0.625, 0.125, 0.3147], ["Si", 0.875, 0.375, 0.3147], ["Si", 0.625, 0.625, 0.3147], ["Si", 0.875, 0.875, 0.3147], ["Si", 0.0, 0.0, 0.2698], ["Si", 0.25, 0.25, 0.2698], ["Si", 0.0, 0.5, 0.2698], ["Si", 0.25, 0.75, 0.2698], ["Si", 0.5, 0.0, 0.2698], ["Si", 0.75, 0.25, 0.2698], ["Si", 0.5, 0.5, 0.2698], ["Si", 0.75, 0.75, 0.2698], ["Si", 0.125, 0.375, 0.2248], ["Si", 0.375, 0.125, 0.2248], ["Si", 0.125, 0.875, 0.2248], ["Si", 0.375, 0.625, 0.2248], ["Si", 0.625, 0.375, 0.2248], ["Si", 0.875, 0.125, 0.2248], ["Si", 0.625, 0.875, 0.2248], ["Si", 0.875, 0.625, 0.2248], ["Si", 0.0, 0.25, 0.1799], ["Si", 0.25, 0.0, 0.1799], ["Si", 0.0, 0.75, 0.1799], ["Si", 0.25, 0.5, 0.1799], ["Si", 0.5, 0.25, 0.1799], ["Si", 0.75, 0.0, 0.1799], ["Si", 0.5, 0.75, 0.1799], ["Si", 0.75, 0.5, 0.1799], ["Si", 0.125, 0.125, 0.1349], ["Si", 0.375, 0.375, 0.1349], ["Si", 0.125, 0.625, 0.1349], ["Si", 0.375, 0.875, 0.1349], ["Si", 0.625, 0.125, 0.1349], ["Si", 0.875, 0.375, 0.1349], ["Si", 0.625, 0.625, 0.1349], ["Si", 0.875, 0.875, 0.1349], ["Si", 0.0029, 1.0, 0.0899], ["Si", 0.253, 0.2475, 0.086], ["Si", 0.0037, 0.4965, 0.0865], ["Si", 0.2498, 0.7517, 0.0897], ["Si", 0.5015, 0.9978, 0.091], ["Si", 0.7485, 0.2508, 0.0916], ["Si", 0.5021, 0.4963, 0.089], ["Si", 0.7482, 0.7493, 0.0896], ["Si", 0.1344, 0.3702, 0.0364], ["Si", 0.3849, 0.1175, 0.0431], ["Si", 0.1279, 0.8806, 0.0432], ["Si", 0.3796, 0.626, 0.0458], ["Si", 0.6251, 0.3679, 0.0441], ["Si", 0.8743, 0.1262, 0.0484], ["Si", 0.6213, 0.8727, 0.0454], ["Si", 0.8692, 0.6266, 0.0438], ["Si", 0.9661, 0.2681, 0.9995], ["Si", 0.2796, 0.977, 0.9975], ["Si", 0.0207, 0.7304, 0.002], ["Si", 0.2404, 0.537, 0.9952], ["Si", 0.5367, 0.2124, 0.9982], ["Si", 0.7421, 0.0075, 0.0043], ["Si", 0.4802, 0.7664, 0.9992], ["Si", 0.7628, 0.4803, 0.9997], ["O", 0.2716, 0.7704, 0.5005], ["O", 0.017, 0.2506, 0.565], ["O", 0.041, 0.1573, 0.7438], ["O", 0.4201, 0.6149, 0.7786], ["O", 0.6578, 0.0211, 0.5835], ["O", 0.7741, 0.6986, 0.89], ["Zr", 0.6112, 0.6056, 0.9053], ["Zr", 0.54, 0.4591, 0.7788], ["O", 0.98, 0.7259, 0.5998], ["O", 0.6263, 0.1206, 0.46], ["O", 0.6648, 0.0776, 0.8068], ["O", 0.3678, 0.8592, 0.9807], ["Zr", 0.7526, 0.2478, 0.8076], ["Zr", 0.2057, 0.0572, 0.888], ["O", 0.6549, 0.3178, 0.6708], ["O", 0.9646, 0.9922, 0.4988], ["O", 0.8588, 0.5544, 0.6717], ["Zr", 0.8519, 0.3794, 0.5398], ["O", 0.2231, 0.4056, 0.6007], ["O", 0.1513, 0.9809, 0.5849], ["O", 0.4863, 0.4734, 0.5087], ["O", 0.4622, 0.7103, 0.8706], ["O", 0.944, 0.2626, 0.6649], ["O", 0.8118, 0.9309, 0.9661], ["O", 0.1193, 0.6193, 0.0037], ["O", 0.4509, 0.9208, 0.8156], ["O", 0.5277, 0.3665, 0.5853], ["O", 0.5228, 0.4501, 0.8857], ["O", 0.9668, 0.1988, 0.9524], ["O", 0.1593, 0.3381, 0.7981], ["Zr", 0.0591, 0.8606, 0.634], ["Zr", 0.8278, 0.6367, 0.6092], ["Zr", 0.5467, 0.6816, 0.6831], ["Zr", 0.7675, 0.4138, 0.7094], ["O", 0.2471, 0.1713, 0.6755], ["Ti", 0.7576, 0.9281, 0.6232], ["O", 0.738, 0.7953, 0.5854], ["O", 0.6204, 0.5469, 0.7204], ["Ti", 0.0672, 0.2023, 0.8072], ["O", 0.7807, 0.2829, 0.4909], ["O", 0.8001, 0.2241, 0.738], ["Zr", 0.6101, 0.8767, 0.5407], ["O", 0.7319, 0.2471, 0.8773], ["Ti", 0.1038, 0.8787, 0.8191], ["O", 0.9472, 0.448, 0.7371], ["O", 0.2268, 0.6146, 0.844], ["Zr", 0.3231, 0.0439, 0.6158], ["O", 0.7945, 0.9902, 0.8797], ["Ti", 0.2517, 0.6433, 0.7862], ["O", 0.2827, 0.3133, 0.4944], ["O", 0.8416, 0.816, 0.6645], ["Zr", 0.0489, 0.3584, 0.62], ["Zr", 0.0127, 0.0672, 0.5555], ["O", 0.3747, 0.5623, 0.5811], ["Zr", 0.1746, 0.0448, 0.718], ["O", 0.3991, 0.1454, 0.8643], ["Zr", 0.4705, 0.0925, 0.8034], ["O", 0.5332, 0.705, 0.9545], ["O", 0.6258, 0.6233, 0.4624], ["Zr", 0.8198, 0.6609, 0.8227], ["O", 0.0246, 0.9882, 0.8999], ["O", 0.1215, 0.6215, 0.4628], ["O", 0.4122, 0.9067, 0.5834], ["O", 0.9658, 0.4621, 0.4961], ["Ti", 0.0318, 0.4513, 0.7917], ["O", 0.7217, 0.4144, 0.7757], ["O", 0.2165, 0.72, 0.6098], ["Zr", 0.3543, 0.3543, 0.554], ["Zr", 0.8192, 0.9583, 0.8103], ["O", 0.3245, 0.1845, 0.5739], ["Ti", 0.9147, 0.8313, 0.7219], ["O", 0.2803, 0.5728, 0.9442], ["O", 0.7433, 0.0707, 0.6655], ["O", 0.5593, 0.809, 0.7375], ["O", 0.6383, 0.594, 0.825], ["O", 0.2298, 0.9347, 0.6661], ["Zr", 0.8846, 0.8484, 0.9118], ["O", 0.3778, 0.6206, 0.6719], ["O", 0.4942, 0.9478, 0.4947], ["Zr", 0.3449, 0.7505, 0.559], ["O", 0.0906, 0.2, 0.8721], ["Zr", 0.5423, 0.2746, 0.8873], ["O", 0.6195, 0.6046, 0.6265], ["O", 0.5422, 0.0825, 0.7312], ["O", 0.4734, 0.1315, 0.6448], ["O", 0.242, 0.0456, 0.9517], ["O", 0.0529, 0.7472, 0.6942], ["Zr", 0.9112, 0.1382, 0.894], ["Ti", 0.0135, 0.5802, 0.7034], ["O", 0.1251, 0.1355, 0.4694], ["O", 0.2143, 0.8038, 0.7814], ["O", 0.7847, 0.9497, 0.7396], ["O", 0.8736, 0.6975, 0.7543], ["O", 0.9346, 0.325, 0.8119], ["Ti", 0.6331, 0.9541, 0.7105], ["O", 0.326, 0.112, 0.7549], ["Ti", 0.8978, 0.1387, 0.7006], ["O", 0.9394, 0.4757, 0.5933], ["O", 0.7773, 0.2602, 0.5833], ["O", 0.0014, 0.9903, 0.6866], ["O", 0.704, 0.5174, 0.9527], ["O", 0.2169, 0.8628, 0.8745], ["Zr", 0.4178, 0.2059, 0.7044], ["O", 0.1348, 0.5676, 0.7539], ["O", 0.7305, 0.8221, 0.4944], ["O", 0.6447, 0.1111, 0.9848], ["Zr", 0.2963, 0.7011, 0.8959], ["O", 0.4915, 0.2594, 0.9503], ["O", 0.7034, 0.8157, 0.8135], ["Zr", 0.6425, 0.2064, 0.619], ["O", 0.9961, 0.9149, 0.7714], ["O", 0.5517, 0.288, 0.8139], ["Ti", 0.567, 0.5367, 0.571], ["O", 0.8741, 0.3836, 0.9905], ["O", 0.0049, 0.7586, 0.9499], ["Ti", 0.2646, 0.5716, 0.6309], ["O", 0.7324, 0.5273, 0.556], ["O", 0.1579, 0.0383, 0.8166], ["O", 0.4403, 0.3628, 0.7355], ["O", 0.9179, 0.9801, 0.6016], ["O", 0.1162, 0.5094, 0.6628], ["O", 0.9428, 0.8152, 0.8422], ["O", 0.6038, 0.8646, 0.6593], ["Zr", 0.5311, 0.7613, 0.8061], ["O", 0.5254, 0.7084, 0.5478], ["O", 0.9669, 0.5578, 0.8307], ["O", 0.9064, 0.1186, 0.8224]]}, "structure_after_r2scan": {"lattice_angstrom": [[10.88, 0.0, 0.0], [0.0, 10.88, 0.0], [0.0, 0.0, 30.246]], "sites_fractional": [["Si", 0.0264, 0.0317, 0.4499], ["Si", 0.23, 0.2409, 0.4512], ["Si", 0.0221, 0.5215, 0.4487], ["Si", 0.2291, 0.7271, 0.4503], ["Si", 0.5274, 0.017, 0.4476], ["Si", 0.7294, 0.2275, 0.4459], ["Si", 0.5271, 0.5186, 0.4555], ["Si", 0.7218, 0.7406, 0.4473], ["Si", 0.1237, 0.3762, 0.4043], ["Si", 0.3735, 0.1265, 0.4086], ["Si", 0.128, 0.8787, 0.4076], ["Si", 0.3775, 0.6207, 0.4088], ["Si", 0.6223, 0.3763, 0.4061], ["Si", 0.8784, 0.1257, 0.4041], ["Si", 0.6218, 0.8762, 0.4], ["Si", 0.8752, 0.6313, 0.4076], ["Si", 0.0, 0.252, 0.359], ["Si", 0.2528, 0.0012, 0.361], ["Si", 0.0002, 0.7539, 0.3611], ["Si", 0.2534, 0.4997, 0.3605], ["Si", 0.4971, 0.2507, 0.3609], ["Si", 0.7538, 0.9999, 0.3586], ["Si", 0.4948, 0.7464, 0.3594], ["Si", 0.7516, 0.5019, 0.3613], ["Si", 0.125, 0.125, 0.3147], ["Si", 0.375, 0.375, 0.3147], ["Si", 0.125, 0.625, 0.3147], ["Si", 0.375, 0.875, 0.3147], ["Si", 0.625, 0.125, 0.3147], ["Si", 0.875, 0.375, 0.3147], ["Si", 0.625, 0.625, 0.3147], ["Si", 0.875, 0.875, 0.3147], ["Si", 0.0, 0.0, 0.2698], ["Si", 0.25, 0.25, 0.2698], ["Si", 0.0, 0.5, 0.2698], ["Si", 0.25, 0.75, 0.2698], ["Si", 0.5, 0.0, 0.2698], ["Si", 0.75, 0.25, 0.2698], ["Si", 0.5, 0.5, 0.2698], ["Si", 0.75, 0.75, 0.2698], ["Si", 0.125, 0.375, 0.2248], ["Si", 0.375, 0.125, 0.2248], ["Si", 0.125, 0.875, 0.2248], ["Si", 0.375, 0.625, 0.2248], ["Si", 0.625, 0.375, 0.2248], ["Si", 0.875, 0.125, 0.2248], ["Si", 0.625, 0.875, 0.2248], ["Si", 0.875, 0.625, 0.2248], ["Si", 0.0, 0.25, 0.1799], ["Si", 0.25, 0.0, 0.1799], ["Si", 0.0, 0.75, 0.1799], ["Si", 0.25, 0.5, 0.1799], ["Si", 0.5, 0.25, 0.1799], ["Si", 0.75, 0.0, 0.1799], ["Si", 0.5, 0.75, 0.1799], ["Si", 0.75, 0.5, 0.1799], ["Si", 0.125, 0.125, 0.1349], ["Si", 0.375, 0.375, 0.1349], ["Si", 0.125, 0.625, 0.1349], ["Si", 0.375, 0.875, 0.1349], ["Si", 0.625, 0.125, 0.1349], ["Si", 0.875, 0.375, 0.1349], ["Si", 0.625, 0.625, 0.1349], ["Si", 0.875, 0.875, 0.1349], ["Si", 0.0003, 0.0023, 0.0902], ["Si", 0.2507, 0.2494, 0.0862], ["Si", 0.0037, 0.4962, 0.0872], ["Si", 0.2491, 0.7518, 0.0899], ["Si", 0.5012, 0.9976, 0.0904], ["Si", 0.7477, 0.2511, 0.0915], ["Si", 0.5005, 0.4979, 0.0894], ["Si", 0.7461, 0.7509, 0.0899], ["Si", 0.1294, 0.3701, 0.0358], ["Si", 0.3843, 0.1223, 0.0435], ["Si", 0.1246, 0.8812, 0.0444], ["Si", 0.3757, 0.6238, 0.0454], ["Si", 0.6237, 0.371, 0.0445], ["Si", 0.8717, 0.1261, 0.0475], ["Si", 0.6183, 0.8697, 0.0436], ["Si", 0.8688, 0.6268, 0.0458], ["Si", 0.9592, 0.2717, 0.9994], ["Si", 0.2763, 0.9794, 0.001], ["Si", 0.0167, 0.7314, 0.0043], ["Si", 0.2355, 0.536, 0.9955], ["Si", 0.5354, 0.2187, 0.9984], ["Si", 0.7356, 0.01, 0.0042], ["Si", 0.4706, 0.7646, 0.9984], ["Si", 0.7611, 0.4855, 0.0017], ["O", 0.2804, 0.7701, 0.499], ["O", 0.0335, 0.2525, 0.5637], ["O", 0.0517, 0.1546, 0.7452], ["O", 0.4301, 0.6155, 0.7764], ["O", 0.6716, 0.0226, 0.5815], ["O", 0.7729, 0.6988, 0.8878], ["Zr", 0.6105, 0.6097, 0.9052], ["Zr", 0.5552, 0.4627, 0.7757], ["O", 0.9966, 0.7275, 0.5971], ["O", 0.6296, 0.1225, 0.4613], ["O", 0.6747, 0.0801, 0.8028], ["O", 0.3609, 0.8622, 0.9821], ["Zr", 0.7607, 0.2506, 0.8041], ["Zr", 0.185, 0.0451, 0.8938], ["O", 0.6715, 0.319, 0.6671], ["O", 0.9703, 0.9893, 0.4981], ["O", 0.8762, 0.5578, 0.6703], ["Zr", 0.8673, 0.3786, 0.5381], ["O", 0.2393, 0.4052, 0.5994], ["O", 0.1652, 0.9815, 0.5821], ["O", 0.4983, 0.4734, 0.5071], ["O", 0.4704, 0.7151, 0.8664], ["O", 0.9593, 0.2611, 0.664], ["O", 0.7975, 0.9367, 0.9631], ["O", 0.1159, 0.6217, 0.0012], ["O", 0.4587, 0.926, 0.8114], ["O", 0.5441, 0.3652, 0.5824], ["O", 0.5314, 0.4566, 0.8834], ["O", 0.9607, 0.2016, 0.9519], ["O", 0.1663, 0.337, 0.8], ["Zr", 0.071, 0.8635, 0.632], ["Zr", 0.8459, 0.6385, 0.6073], ["Zr", 0.5618, 0.6814, 0.6798], ["Zr", 0.7826, 0.416, 0.7061], ["O", 0.2564, 0.1815, 0.6717], ["Ti", 0.7726, 0.9308, 0.6205], ["O", 0.7545, 0.7974, 0.5833], ["O", 0.6358, 0.5484, 0.7168], ["Ti", 0.0733, 0.2007, 0.808], ["O", 0.7869, 0.2848, 0.4906], ["O", 0.812, 0.2253, 0.7359], ["Zr", 0.6234, 0.8778, 0.5381], ["O", 0.7415, 0.2496, 0.8756], ["Ti", 0.1116, 0.8736, 0.8184], ["O", 0.9613, 0.4469, 0.7353], ["O", 0.2437, 0.6091, 0.8462], ["Zr", 0.3377, 0.0432, 0.6119], ["O", 0.7945, 0.9913, 0.8767], ["Ti", 0.264, 0.6371, 0.7888], ["O", 0.2866, 0.3163, 0.4931], ["O", 0.8626, 0.8186, 0.6612], ["Zr", 0.0654, 0.3569, 0.6188], ["Zr", 0.0281, 0.0693, 0.5523], ["O", 0.3885, 0.5626, 0.5788], ["Zr", 0.1861, 0.0573, 0.7137], ["O", 0.4281, 0.1546, 0.8614], ["Zr", 0.4811, 0.0986, 0.8009], ["O", 0.5008, 0.7058, 0.9491], ["O", 0.6311, 0.6261, 0.4614], ["Zr", 0.8252, 0.6628, 0.8213], ["O", 0.0166, 0.9874, 0.905], ["O", 0.1255, 0.624, 0.4625], ["O", 0.4257, 0.904, 0.5819], ["O", 0.9751, 0.4629, 0.4947], ["Ti", 0.0402, 0.4505, 0.791], ["O", 0.7368, 0.4176, 0.772], ["O", 0.2317, 0.7196, 0.6081], ["Zr", 0.3674, 0.3557, 0.5508], ["Zr", 0.8269, 0.9599, 0.8089], ["O", 0.3431, 0.1843, 0.5702], ["Ti", 0.9291, 0.8306, 0.7205], ["O", 0.2781, 0.5677, 0.9441], ["O", 0.7598, 0.0714, 0.6639], ["O", 0.5683, 0.8103, 0.734], ["O", 0.6472, 0.5963, 0.8199], ["O", 0.242, 0.941, 0.6632], ["Zr", 0.877, 0.8487, 0.9124], ["O", 0.3939, 0.6169, 0.6692], ["O", 0.5019, 0.947, 0.4945], ["Zr", 0.3574, 0.7485, 0.5564], ["O", 0.0854, 0.1965, 0.8729], ["Zr", 0.5515, 0.2787, 0.8871], ["O", 0.6355, 0.6065, 0.6234], ["O", 0.5523, 0.085, 0.7278], ["O", 0.4859, 0.1313, 0.6422], ["O", 0.237, 0.0498, 0.9554], ["O", 0.0672, 0.7474, 0.6929], ["Zr", 0.9035, 0.1438, 0.8938], ["Ti", 0.0315, 0.5796, 0.7027], ["O", 0.1274, 0.1367, 0.4701], ["O", 0.2275, 0.7976, 0.7842], ["O", 0.7963, 0.949, 0.737], ["O", 0.8835, 0.6993, 0.7526], ["O", 0.9412, 0.3251, 0.8103], ["Ti", 0.6439, 0.9546, 0.7087], ["O", 0.3351, 0.1174, 0.7517], ["Ti", 0.904, 0.1361, 0.6976], ["O", 0.9535, 0.4743, 0.5929], ["O", 0.7949, 0.2563, 0.582], ["O", 0.0145, 0.9932, 0.6852], ["O", 0.6967, 0.5358, 0.9565], ["O", 0.2145, 0.8548, 0.8783], ["Zr", 0.4298, 0.2102, 0.7009], ["O", 0.1458, 0.5662, 0.7545], ["O", 0.7407, 0.8228, 0.4921], ["O", 0.6409, 0.1157, 0.9848], ["Zr", 0.3114, 0.7009, 0.8993], ["O", 0.497, 0.2692, 0.9497], ["O", 0.7102, 0.8182, 0.8103], ["Zr", 0.6508, 0.2137, 0.6141], ["O", 0.0074, 0.9108, 0.7706], ["O", 0.5681, 0.2961, 0.8111], ["Ti", 0.5832, 0.5395, 0.5672], ["O", 0.8683, 0.3875, 0.9878], ["O", 0.9882, 0.7616, 0.9528], ["Ti", 0.2796, 0.5711, 0.6286], ["O", 0.748, 0.529, 0.554], ["O", 0.1615, 0.033, 0.8205], ["O", 0.4567, 0.3651, 0.7318], ["O", 0.9334, 0.9833, 0.5994], ["O", 0.1325, 0.5092, 0.6619], ["O", 0.9474, 0.8182, 0.8422], ["O", 0.6233, 0.865, 0.657], ["Zr", 0.5368, 0.7652, 0.8036], ["O", 0.5398, 0.7079, 0.5454], ["O", 0.9731, 0.5598, 0.8284], ["O", 0.9112, 0.1201, 0.8216]]}, "definitions": "The barrier for holes is the channel's valence edge less the insulator's, and that for electrons is the insulator's conduction edge less the channel's. By our own rule, the glass's valence edge passes over one filled level for every 20 anions, which in oxides usually puts it 0.2 to 0.7 eV under the highest, and with nitrogen can put it further. Its conduction edge passes over up to as many empty levels that are spread over fewer than ten atoms.", "run_times": ["r²SCAN and HSE06 on the channel's crystal in our DFT code (8 atoms): 26 s on 16 vCPUs (Intel Xeon).", "melt, quench and vibrations of the glass with PET-MAD, 6 runs (99 atoms): 1,515 to 1,631 s each on 4 vCPUs (AMD EPYC).", "r²SCAN relaxation of the glass in our DFT code, 6 runs (99 atoms): 95 to 451 s each on 16 vCPUs (AMD EPYC, Intel Xeon).", "levels of the glass in our DFT code, once with HSE06 and twice with dielectric-dependent PBE0, 6 runs (99 atoms): 178 to 382 s each on 16 vCPUs (AMD EPYC, Intel Xeon).", "melt and quench of the insulator on the channel with PET-MAD, 10 runs (215 atoms): 474 to 1,211 s each on 16 vCPUs (AMD EPYC, Intel Xeon).", "r²SCAN relaxation of the stack in our DFT code, 10 runs (215 atoms): 147 to 498 s each on 16 vCPUs (AMD EPYC, Intel Xeon)."]}